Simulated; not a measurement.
{"formula": "BaSrLaBiO6", "space_group": "P-1", "property": "surface energy and band edges", "of": {"face": "(1 -1 2)", "termination": "O, with 2 O at 0.60 Å and O at 0.84 Å beneath it as cut"}, "method": {"name": "r²SCAN on a slab, with HSE06 for the band edges that are marked so", "program": "dft", "known_error": "In our tests on ten faces, ionisation energies were on average 0.4 eV off in HSE06 and 0.8 in r²SCAN, and up to 1.1 and 1.7 too low (MgO), and seven faces' affinities 0.3 and 0.4 eV off on average, and up to 0.9 and 1.2; the surface energy is untested."}, "notes": ["The band edges are the crystal's own, and leave out the face's states in the gap.", "The cut isn't flat, but goes round some atoms.", "The slab is bare and stoichiometric. A learned potential (PET-OMat) chose its cut and starting positions, from which r²SCAN relaxed it, with its middle held. A reconstruction may have been missed.", "The remaining notes are on the crystal's structure and ground state.", "The gap in r²SCAN is typically 20 to 30% too narrow, by our tests."], "caution": "Some of these results are doubtful; see the notes after them.", "values": {"surface_energy_J_per_m2": 0.89, "ionisation_energy_eV": 5.75, "electron_affinity_eV": 3.16, "ionisation_energy_hse06_eV": 6.38, "electron_affinity_hse06_eV": 2.87, "gap_at_face_eV": 1.36, "filled_surface_states_above_valence_top_eV": 0.94, "empty_surface_states_below_conduction_bottom_eV": 0.29, "tensile_surface_stress_averaged_over_directions_N_per_m": -0.1, "outer_atoms_move_out_from_slab_middle_A": {"O": -0.58}}, "structure": {"cell": {"a": 6.12, "b": 6.2, "c": 8.705, "alpha": 90.3, "beta": 90.54, "gamma": 89.92}, "sites": [["Ba", "2i", 0.0079, 0.5333, 0.75], ["Sr", "2i", 0.4875, 0.0401, 0.7519], ["La", "1a", 0, 0, 0], ["La", "1h", 0.5, 0.5, 0.5], ["Bi", "1b", 0, 0, 0.5], ["Bi", "1e", 0.5, 0.5, 0], ["O", "2i", 0.1003, 0.0134, 0.2669], ["O", "2i", 0.1987, 0.2705, 0.547], ["O", "2i", 0.2244, 0.303, 0.9627], ["O", "2i", 0.2728, 0.8033, 0.5547], ["O", "2i", 0.3138, 0.7807, 0.947], ["O", "2i", 0.4237, 0.5462, 0.234]], "relaxed_in": "r²SCAN", "starting_structure": "a calculated one from the Materials Project", "slab": {"atoms": 120, "thickness_A": 18.4, "surface_cell": {"a": 8.72, "b": 12.33, "gamma": 89.9}}}, "ground_state": {"method": "r²SCAN", "program": "dft", "energy_above_hull_meV_per_atom": 11, "magnetic_order": "none"}, "notes_on_the_results": {"notes": ["Relaxing forms new O–O bonds of 1.47 Å.", "It moves O atoms by up to 1.3 Å, so the values are of a face that has rearranged, and may no longer end as it was cut.", "The cut breaks 5.6 Bi–O (2.12 to 2.13 Å), 5.6 Sr–O (2.55 to 3.08 Å), 3.7 Ba–O (2.68 to 3.12 Å) and 1.9 La–O (2.38 Å) bonds per nm², besides 3.7 Ba–O (3.46 to 3.51 Å) and 1.9 Sr–O (3.21 Å) contacts, for the two new faces together.", "The values leave out spin–orbit coupling, which takes the crystal's gap from 2.59 to 2.58 eV, and can move both band edges.", "Another cut of this face gives 0.92 J/m².", "The remaining notes are on the crystal's structure and ground state.", "Learned potentials relaxed some other structures of this formula and put them higher, and DFT didn't calculate them, so one may still be lower."]}, "run_times": {"this_property": ["The learned potential PET-OMat, first guess at the structure, which DFT may not use (20 atoms): 9 s on 4 vCPUs (AMD EPYC).", "The learned potential PET-OMat, screening and relaxations of candidate slabs, 3 runs (at most 128 atoms): from 2.8 min (1 face) to 16 min (15 faces) on 16 vCPUs (AMD EPYC), summing to 22 min.", "r²SCAN relaxation in a fixed cell (80 atoms, 4 k-points, cell with vacuum, 9 steps): 65 s on 16 vCPUs (AMD EPYC).", "r²SCAN relaxation in a fixed cell, 2 runs (40 atoms, 9 k-points, cell with vacuum, 6 steps): 93 s to 2.4 min each on 4 vCPUs (Intel Xeon).", "r²SCAN single point, 5 runs: from 21 s (20 atoms, 48 k-points) to 90 s (80 atoms, 6 k-points, cell with vacuum) on 4 vCPUs, summing to 4.8 min.", "r²SCAN relaxation in a fixed cell, 7 runs (cell with vacuum): from 26 s (40 atoms, 6 k-points, 6 steps) to 1.8 min (120 atoms, 4 k-points, 9 steps) on 16 vCPUs (AMD EPYC), summing to 7.2 min.", "r²SCAN single point, 15 runs: from 6 s (20 atoms, 48 k-points) to 3.9 min (60 atoms, 63 k-points, cell with vacuum) on 16 vCPUs, summing to 14 min.", "r²SCAN single point, 3 runs (40 atoms, 4 k-points, cell with vacuum): 25 to 26 s each on 4 vCPUs (AMD EPYC), summing to 77 s.", "r²SCAN single point with band energies, 5 runs (cell with vacuum): from 65 s (60 atoms, 16 k-points, bands at 20 k-points) to 2.9 min (120 atoms, 6 k-points, bands at 17 k-points) on 16 vCPUs (AMD EPYC), summing to 8.8 min.", "r²SCAN single point with band energies, 2 runs (20 atoms, bands at 1 k-point): 12 s (24 k-points) and 23 s (36 k-points) on 4 vCPUs (AMD EPYC).", "HSE06 single point with band energies (20 atoms, 36 k-points, bands at 6 k-points): 39 s on 16 vCPUs (AMD EPYC).", "HSE06 single point, 5 runs (cell with vacuum): from 29 s (40 atoms, 4 k-points) to 99 s (80 atoms, 2 k-points) on 16 vCPUs, summing to 4.8 min.", "Together these used 16 vCPU-hours.", "These runs were for 5 cuts of its faces together."]}}